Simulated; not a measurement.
{"formula": "TiSe2", "space_group": "P-3m1", "property": "the optical frequencies, with the atoms that move in each", "method": {"name": "lattice dynamics at Γ, starting from the crystal as relaxed in OFR2", "program": "VASP 6.6.1", "run_in": "OFR2", "as_run": ["VASP calculated the vibrations at Γ from displacements in OFR2, for the relaxed crystal."], "in_general": "The harmonic frequencies at the zone centre of the primitive cell are calculated in the ground state's own method and magnetic order, for a metal or an insulator. They leave out the longitudinal shift, anharmonicity and the rest of the zone, so they can't show that a crystal is stable. Against 15 or more crystals' measurements, r²SCAN's and HSE06's highest frequency was typically 2 or 3% off, more if soft. Our DFT code gives the force constants, or VASP the forces on displaced atoms, from which our own scripts take them. The scripts impose the crystal's symmetry and the acoustic sum rule, and find the modes."}, "notes": ["VASP calculated the vibrations at Γ from displacements in OFR2, for the relaxed crystal."], "structure": {"cell": {"a": 3.517, "c": 6.113}, "sites": [["Ti", "1a", 0, 0, 0], ["Se", "2d", "1/3", "2/3", 0.2496]], "relaxed_in": "OFR2", "starting_structure": "a measured one from the Crystallography Open Database"}, "values": {"lowest_optical_vibration_at_Γ_in_cm⁻¹": 142, "highest_vibration_at_Γ_without_the_longitudinal_shift_in_cm⁻¹": 302}, "notes_on_the_results": {"notes": ["Optical vibrations at Γ in cm⁻¹, each with the element that has the largest share of its kinetic energy: 142 (×2, 100% Se), 145 (×2, 77% Ti), 200 (100% Se), 302 (77% Ti).", "Each element's frequency in cm⁻¹, if one of its atoms moved in every primitive cell, all in step, with the other atoms held, as a root mean square over sites and directions: Ti 185 and Se 136. That leaves out the forces between an atom and its own copies, the nearest 3.5 Å away, so an atom that moved alone could be far faster. The root mean square of all the frequencies at Γ, with the three acoustic ones as zero, is 154 cm⁻¹."]}, "run_times": {"this_calculation": ["VASP, OFR2 forces in one displaced cell for Γ phonons, 3 runs (3 atoms, 3,600 k-points): 4.4 to 6.7 min each on 16 vCPUs, summing to 16 min."]}}